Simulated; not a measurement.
{"formula": "TbFeSi", "space_group": "P4/nmm", "property": "magnetic ground state among collinear orders", "method": {"name": "r²SCAN", "program": "our DFT code", "known_error": "On metals of V to Ni other than oxides and halides in our tests, it told rightly whether a magnet has a net moment or is an antiferromagnet in 82 of 96, made strong magnets' net moments 14% too large on average, and gave moments to 13 of 22 that have no magnetic order. Its competing phases and elements may have used one too. Put on one zero, their energies agreed within 0.13 meV per atom in nine of ten, but about one magnetic run in fifty ended in another state."}, "notes": ["The moments are spins alone, and a site's is that within a sphere whose radius is about 0.4 of its atom's shortest bond.", "Tb is calculated as trivalent, with its 4f electrons held in the core, so their moment and levels are left out. Its PAW file is pslibrary's, regenerated with an added f projector that was set by agreement with VASP.", "r²SCAN puts the magnetic metals Cr, Fe and Co too low in energy beside many of their compounds, so one that has been made can seem unstable, most of all where that element is among its competing phases.", "r²SCAN can give a metal moments that are too large, or that the real one lacks, and can choose the wrong order."], "caution": "Some of these results are doubtful; see the notes after them.", "values": {"magnetic_order_without_4f_moments": "antiferromagnetic", "kind_of_order_is_decided_in_this_method": true, "net_moment_without_4f_moments_μB_per_formula_unit": 0.0, "site_moments_without_4f_moments_μB": {"Fe": [2.36, -2.36]}, "list_of_orders": [{"order": "the ground state's order (spins opposed in half of the Fe–Fe pairs at 2.88 Å, all at 4.07 Å and none at 6.59 Å)", "energy_meV_per_magnetic_atom": -177}, {"order": "spins opposed in half of the Fe–Fe pairs at 2.88 Å, all at 4.07 Å and all at 6.59 Å", "energy_meV_per_magnetic_atom": -158}, {"order": "spins opposed in all of the Fe–Fe pairs at 2.88 Å, none at 4.07 Å and none at 6.59 Å", "energy_meV_per_magnetic_atom": -107}, {"order": "spins opposed in all of the Fe–Fe pairs at 2.88 Å, none at 4.07 Å and all at 6.59 Å", "energy_meV_per_magnetic_atom": -104}, {"order": "parallel spins", "energy_meV_per_magnetic_atom": 0}]}, "structure": {"origin_choice": 2, "cell": {"a": 4.075, "c": 6.59}, "sites": [["Tb", "2c", 0.25, 0.25, 0.3231], ["Fe", "2a", 0.75, 0.25, 0], ["Si", "2c", 0.25, 0.25, 0.8042]], "relaxed_in": "r²SCAN", "starting_structure": "a calculated one from the Materials Project"}, "measured": ["The measured magnetic order of its Tb atoms is ferromagnetic, from magnetisation measurements, at low temperature (Zhang et al., Applied Physics Letters, 2013). The calculation holds the 4f electrons of Tb in the core, and so leaves out their moments.", "A real order can be non-collinear, or repeat over a longer distance than any of the few arrangements that are calculated."], "ground_state": {"method": "r²SCAN", "program": "our DFT code", "energy_above_hull_meV_per_atom": 53}, "notes_on_the_results": {"notes": ["By their coarse meshes of k-points, the list's energies can be several meV off.", "Learned potentials relaxed some other structures of this formula and put them higher, and DFT didn't calculate them, so one may still be lower.", "Spins are opposed in half of the Fe–Fe pairs at 2.88 Å and in all at 4.07 Å. The spins form alternating (110) layers, 2.9 Å apart.", "This is the lowest state found from 24 collinear starts. The list's distances and energies, per Fe, are from rougher runs with fewer k-points, on one structure close to the final one. With the two compared states relaxed and with the full k-points, this state lies 35 meV per Fe below parallel spins. The list leaves out further states, from −97 up.", "In its magnetic order, a distortion strains the crystal by up to 0.7%, which is averaged out in the structure that is given."]}}